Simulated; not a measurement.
{"formula": "KIn2PuCl6", "space_group": "C2", "property": "magnetic ordering temperature, exchange couplings and magnons", "method": {"name": "r²SCAN+U (U = 1 eV on Pu) fit to collinear orders' energies, with a classical Monte Carlo", "program": "The DFT code and UppASD 6.0.2", "known_error": "Our tests had too few crystals with such spins to give its error."}, "notes": ["These values belong to the calculated collinear order, which may well not be the real one, and another order would have others.", "The couplings are from the energies of collinear orders, with the relaxed crystal held. 14 runs were made, in cells of up to 40 atoms. The k-meshes have 12 to 18 points.", "The remaining notes are on the crystal's structure and ground state.", "An order of f orbitals can distort a crystal far more here than it really does.", "With spin–orbit coupling a gap in r²SCAN+U is usually too narrow, so it needn't be nearer the real one than the gap without.", "r²SCAN+U can choose the wrong magnetic order, or give one to a crystal that really has none."], "caution": "Some of these results are doubtful; see the notes after them.", "structure": {"cell": {"a": 13.014, "b": 7.686, "c": 8.14, "beta": 122.44}, "sites": [["K", "2a", 0, 0, 0], ["In", "4c", 0.2411, 0.9424, 0.7116], ["Pu", "2b", 0, 0.5108, 0.5], ["Cl", "4c", 0.0711, 0.2702, 0.3358], ["Cl", "4c", 0.0771, 0.7622, 0.3507], ["Cl", "4c", 0.2256, 0.572, 0.8259]], "relaxed_in": "r²SCAN+U (U = 1 eV on Pu)", "starting_structure": "a calculated one from the Alexandria database"}, "values": {"curie_temperature_K": null}, "ground_state": {"method": "r²SCAN+U", "program": "dft", "energy_above_hull_meV_per_atom": 43, "magnetic_order": "ferromagnetic", "kind_of_order_is_decided_in_this_method": false}, "notes_on_the_results": {"notes": ["Because of the f moments of Pu, none of the figures below is given as a value.", "They are fitted to E = −Σ J e·e over pairs of unit vectors, so a positive J favours parallel spins. There are 4 couplings, out to 8.2 Å, which take in those of longer bonds. The fit misses the energies by 0.00 meV per spin, where those energies span 0.01 meV per spin. The spins are Pu 5.0 μB, by the orders' net moments. Spin–orbit coupling is left out, and the functional describes the f moments of Pu badly, so what follows may be far from the truth.", "No coupling reaches 0.01 meV, so its spins are as good as free, and there are no values.", "The remaining notes are on the crystal's structure and ground state.", "The crystal's relaxation moved far from the starting structure.", "The crystal's relaxation began in space group R3 with 10 atoms in the primitive cell, and didn't keep that symmetry.", "The ground state's moments on plutonium are the spins alone, without the orbital moments that spin–orbit coupling brings. The real moments on plutonium, and their order, may be quite different, or they may vanish.", "The magnetic order is undecided, since the lowest states are too close to rank with confidence. The spins lie 7.6 Å or more apart and hardly couple, so they would be paramagnetic at all but the lowest temperatures."]}, "run_times": {"this_property": ["r²SCAN+U single point, 14 runs (spin-polarised): from 24 s (20 atoms, 18 k-points) to 5.2 min (40 atoms, 12 k-points) on 16 vCPUs, summing to 23 min."]}}